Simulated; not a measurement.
{"formula": "Cs5PdAs2", "space_group": "P6_3/mmc", "property": "band gap", "method": {"name": "HSE06, without phonons or spin–orbit coupling", "program": "dft", "known_error": "In our tests HSE06 and r²SCAN disagreed on which magnets are half-metals, as on Co₂MnSi and Co₂FeSi, and we have no test of one spin's gap against measurement."}, "notes": ["HSE06 exaggerates a metal's splitting of the spins, and can make a half-metal of one that really has no such gap, or no moments.", "The remaining notes are on the crystal's structure and ground state.", "r²SCAN+rVV10 can give a metal moments that are too large, or that the real one lacks, and can choose the wrong order."], "caution": "The crystal's structure or ground state is in some doubt; see the notes after the results.", "values": {"band_gap_eV": 0.0, "gap_of_one_spin_eV": 0.93, "sizes_of_the_largest_moments_within_atomic_spheres_μB": {"Pd": 0.26, "As": 0.14}}, "structure": {"cell": {"a": 6.121, "c": 20.097}, "sites": [["Cs", "2c", "1/3", "2/3", 0.25], ["Cs", "4e", 0, 0, 0.1536], ["Cs", "4f", "1/3", "2/3", 0.0507], ["Pd", "2d", "1/3", "2/3", 0.75], ["As", "4f", "1/3", "2/3", 0.6286]], "relaxed_in": "r²SCAN+rVV10", "starting_structure": "a calculated one, made by putting other elements into a structure from the Materials Project or the Crystallography Open Database and relaxing it with the learned potential PET-OMat"}, "ground_state": {"method": "r²SCAN+rVV10", "program": "dft", "energy_above_hull_meV_per_atom": 0, "band_gap_eV": 0.0, "magnetic_order": "ferromagnetic", "kind_of_order_is_decided_in_this_method": false}, "notes_on_the_results": {"notes": ["It is a half-metal in HSE06: the majority spin has a gap of 0.93 eV, with the Fermi level about 0.3 eV above the gap's lower edge.", "In r²SCAN+rVV10 it is a half-metal too.", "The remaining notes are on the crystal's structure and ground state.", "The magnetic order is undecided, since the lowest states are too close to rank with confidence."]}, "run_times": {"this_property": ["HSE06 single point with band energies (16 atoms, 50 k-points, bands at 7 k-points, spin-polarised): 58 s on 32 vCPUs (AMD EPYC)."]}}